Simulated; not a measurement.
{"formula": "CsTl2AgBr4", "space_group": "Cmcm", "property": "orbital make-up of the electronic states", "method": {"name": "r²SCAN+rVV10, with Löwdin's projections of the states", "program": "our DFT code", "known_error": "In our tests on 61 crystals, our DFT code and VASP agreed within 0.05 eV on a centre and 1 point on a share nine times in ten, but another choice of orbitals often changes a share by 10 to 60% of itself, and typically moves a centre by 0.1 eV, or by 0.3 for an early metal's d and 0.7 for a metal's p."}, "notes": ["Our DFT code projects the states on free atoms' orbitals, made orthogonal by Löwdin's method, and our own script averages over energy, so counts and shares are approximate.", "A shell's centre is the mean energy of the middle 80% of its filled states, over all its element's atoms, and its marks are the means around their 10% and 90% points. Its count includes its share of the bonds, so a formally empty shell has one too.", "Energies are from the valence-band top, and states are counted down to −12 eV, or −17 for Cs 5p, Tl 6s, Tl 6p and Br 4p. A shell may have gaps between its marks, so its centre is a mean and needn't be a level. Weight in a distant band can pull a mark far out, and the centre too.", "The shares of the highest filled and the lowest empty state are means over any states that are degenerate with them. Those within 0.3 eV can differ, since a flatter band nearby can outweigh that state.", "The empty d shell of Cs isn't projected on, so the other atoms' shares take in part of that weight.", "These states are calculated without spin–orbit coupling, which would split Br 4p, Cs 5p and Tl 6p.", "The remaining notes are on the crystal's structure and ground state.", "r²SCAN+rVV10 puts Cu's and Ag's filled d levels too high, so such a compound's gap is typically 1 to 2 eV too narrow, and can close.", "With spin–orbit coupling a gap in r²SCAN+rVV10 is usually too narrow, so it needn't be nearer the real one than the gap without."], "caution": "Some of these results are doubtful; see the notes after them.", "values": {"filled_shells": {"Cs 5p": {"electrons_per_atom": 6.0, "centre_eV": -7.71, "lower_mark_eV": -7.9, "upper_mark_eV": -7.6}, "Tl 6s": {"electrons_per_atom": 2.0, "centre_eV": -3.77, "lower_mark_eV": -5.1, "upper_mark_eV": -0.5}, "Tl 6p": {"electrons_per_atom": 0.8, "centre_eV": null, "lower_mark_eV": null, "upper_mark_eV": -1.3}, "Ag 4d": {"electrons_per_atom": 9.9, "centre_eV": -2.63, "lower_mark_eV": -3.7, "upper_mark_eV": -1.1}, "Br 4p": {"electrons_per_atom": 5.5, "centre_eV": -2.11, "lower_mark_eV": -4.0, "upper_mark_eV": -0.8}}, "shares_within_0.3_eV_of_the_valence_band_top_percent": {"Br 4p": 63, "Tl 6s": 28, "Ag 4d": 5, "Tl 6p": 2, "the rest": 2}, "shares_within_0.3_eV_of_the_conduction_band_bottom_percent": {"Tl 6p": 34, "Br 4p": 13, "Tl 6s": 1, "the rest": 52}, "shares_of_the_highest_filled_state_percent": {"Br 4p": 66, "Tl 6s": 27, "Ag 4d": 4, "Tl 6p": 2, "the rest": 1}, "shares_of_the_lowest_empty_state_percent": {"Tl 6p": 35, "Br 4p": 12, "the rest": 52}}, "structure": {"cell": {"a": 4.581, "b": 15.794, "c": 16.082}, "sites": [["Cs", "4c", 0, 0.1078, 0.25], ["Tl", "8f", 0, 0.3676, 0.0523], ["Ag", "4c", 0, 0.8395, 0.25], ["Br", "4a", 0, 0, 0], ["Br", "4c", 0, 0.4321, 0.25], ["Br", "8f", 0, 0.2719, 0.6232]], "relaxed_in": "r²SCAN+rVV10", "starting_structure": "a calculated one from the Alexandria database"}, "ground_state": {"method": "r²SCAN+rVV10", "program": "our DFT code", "energy_above_hull_meV_per_atom": 41, "magnetic_order": "none"}, "notes_on_the_results": {"notes": ["Part of Tl 6p lies far down, among the s bands, which pull its lower mark down to −14.3 eV, and can pull its centre too, which comes out at −4.24 eV, so neither is given as a value.", "The highest energy at which Cs 5p holds most of the states is −7.54 eV, and the next band begins 2.35 eV above that.", "The rest of the states lies in shells that aren't named, such as most elements' outer s, or in no orbital, as between the atoms. At the conduction-band bottom it is so large that the named shells are a poor description. Most metals' empty p shells aren't projected on, so their neighbours' counts and shares take in part of that weight."]}, "run_times": {"this_property": ["Our DFT code, r²SCAN+rVV10 single point with density of states (16 atoms, 108 k-points, 676-point k-mesh for the density of states): 92 s on 16 vCPUs (Intel Xeon)."]}}